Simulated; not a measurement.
{"formula": "CuBSe2", "space_group": "I-42d", "property": "piezoelectric response", "method": {"name": "r²SCAN, from the Berry phases and stresses of strained cells, the Born charges and the vibrations at Γ, at 0 K", "program": "dft", "known_error": "In our tests of r²SCAN on three crystals like wurtzite, d₃₃ was 2 to 20% from the measured one, and a soft crystal's coefficients, or those whose electrons' and atoms' parts largely cancel, can be much further off."}, "notes": ["The coefficients are the independent ones of one domain, in Voigt's notation, with x along a and y in the plane of a and b. e is for a held strain, and d for a free crystal.", "The remaining notes are on the crystal's structure and ground state.", "r²SCAN puts Cu's and Ag's filled d levels too high, so such a compound's gap is typically 0.6 to 1.1 eV too narrow, and can close."], "caution": "Some of these results are doubtful; see the notes after them.", "structure": {"cell": {"a": 5.287, "c": 9.67}, "sites": [["Cu", "4a", 0, 0, 0], ["B", "4b", 0, 0, 0.5], ["Se", "8d", 0.2964, 0.25, 0.125]], "relaxed_in": "r²SCAN", "starting_structure": "a calculated one from the Materials Project"}, "values": {"largest_longitudinal_e_C_per_m2": 0.12, "largest_longitudinal_d_pC_per_N": 0.8, "largest_shear_d_pC_per_N": 3.3, "size_of_hydrostatic_d_pC_per_N": 0.0, "largest_longitudinal_g_mV_m_per_N": 9.6, "largest_thickness_coupling_k2_percent": 0.1, "largest_shear_thickness_coupling_k2_percent": 0.3, "largest_clamped_film_e31f_C_per_m2": 0.24, "largest_harvesting_figure_GPa": 0.7, "e_C_per_m2": {"e14": -0.04, "e36": -0.24}, "d_pC_per_N": {"d14": -0.5, "d36": -3.3}, "elastic_constants_GPa": {"C11": 151, "C12": 69.9, "C13": 75.1, "C33": 139, "C44": 69.1, "C66": 73.9}}, "ground_state": {"method": "r²SCAN", "program": "dft", "energy_above_hull_meV_per_atom": 42, "magnetic_order": "none"}, "notes_on_the_results": {"notes": ["The longitudinal e is largest in size along (x, y, z) = (0.58, 0.58, 0.58), at −0.12 C/m². Of that, −0.58 comes from the electrons with the atoms held, and +0.46 from the atoms' shifts.", "A plate's most nearly longitudinal thickness vibration has a coupling k² of up to 0.1%, with the plate's normal along (x, y, z) = (0.56, 0.56, 0.61). Along it, the static permittivity with the cell held is 9.9, and the stiffness against stretching is 192 GPa. A shear thickness vibration's k² is up to 0.3%, with the normal along (x, y, z) = (0.70, 0.00, 0.71).", "In a film that its substrate holds in the plane, the transverse coefficient e₃₁,f, which is the charge on its faces for a stretch in the plane, is up to 0.24 C/m² in size, with the film's normal along c. The harvesting figure e₃₁,f²/ε is up to 0.7 GPa, with the normal along c, where the film's relative permittivity is 9.9.", "In size, the largest longitudinal d is 0.8 pC/N, along (x, y, z) = (0.58, 0.58, 0.58). The largest voltage coefficient g of a plate with electrodes on its faces, which is d over the free crystal's permittivity, both along its normal, is 9.6 mV m/N, along (x, y, z) = (0.58, 0.58, 0.58). The largest shear coefficient of any cut is 3.3 pC/N in size, with the field along c, and the shear in the plane normal to the field. The crystal isn't polar, so an equal pressure on all sides gives no polarisation.", "The electrons' and the atoms' parts largely cancel, so e and the figures that follow from it are rough."]}, "run_times": {"this_property": ["r²SCAN DFPT Γ-point phonons, permittivity and Born charges with their ground state (8 atoms, 5×5×5 k-mesh, 6×6×6 k-mesh for the field's response in a reduced basis): 3.0 min on 16 vCPUs (Intel Xeon).", "r²SCAN single point with Berry-phase polarisation, 5 runs (8 atoms, 7×7×7 k-mesh): 17 s to 2.4 min each on 4 vCPUs, summing to 7.0 min.", "Together these used 76 vCPU-minutes."]}}